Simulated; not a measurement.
{"formula": "Ca6Ga2Sb", "space_group": "Immm", "property": "magnetic ground state among collinear orders", "method": {"name": "r²SCAN", "program": "dft", "known_error": "On metals with no moment on V to Ni or in an f shell in our tests, it told rightly whether a magnet has a net moment or is an antiferromagnet in 4 of 7, gave moments to 7 of 18 that have no magnetic order, and made weak magnets' moments several times too large. Its competing phases and elements may have used any of our builds. Put on one zero, their energies agreed within 0.13 meV per atom in nine of ten, but about one magnetic run in fifty ended in another state."}, "notes": ["The moments are spins alone, and a site's is that within a sphere whose radius is about 0.4 of its atom's shortest bond.", "A label such as Ca1 counts that element's sites, in the structure's order.", "The values with spin–orbit coupling rest on a further run, with no atom moved and the spins started along c. All the others leave it out.", "The polarisation is averaged over about 0.1 eV."], "caution": "Some of these results are doubtful; see the notes after them.", "values": {"magnetic_order": "ferromagnetic", "kind_of_order_is_decided_in_this_method": false, "net_moment_μB_per_formula_unit": 1.07, "magnetisation_T": 0.045, "site_moments_μB": {"Ca1": 0.05, "Ca2": 0.06, "Ca3": 0.03, "Ga1": 0.04}, "spin_polarisation_at_fermi_level_percent": 12, "with_spin_orbit": {"net_spin_moment_μB_per_formula_unit": 1.13}, "without_it_on_the_same_k_points": {"net_spin_moment_μB_per_formula_unit": 1.14}, "list_of_orders": [{"order": "parallel spins", "energy_meV_per_magnetic_atom": 0}, {"order": "no moments", "energy_meV_per_magnetic_atom": 3.8}]}, "structure": {"cell": {"a": 9.828, "b": 10.179, "c": 11.12}, "sites": [["Ca", "8l", 0, 0.2965, 0.2406], ["Ca", "8m", 0.1884, 0, 0.1663], ["Ca", "8n", 0.2739, 0.3186, 0], ["Ga", "4g", 0, 0.1561, 0], ["Ga", "4i", 0, 0, 0.3863], ["Sb", "2b", 0, 0.5, 0.5], ["Sb", "2d", 0.5, 0, 0.5]], "relaxed_in": "r²SCAN", "starting_structure": "a calculated one from the Alexandria database"}, "ground_state": {"method": "r²SCAN", "program": "dft", "energy_above_hull_meV_per_atom": 79}, "notes_on_the_results": {"notes": ["By their coarse meshes of k-points, the list's energies can be several meV off.", "The magnetic order is undecided, since the lowest states are too close to rank with confidence. One of them has no moments, and the values are for another. DFT often gives a metal weak moments that the real one lacks, so this one's may not be real.", "No state is clearly lower than this one, of those found from eight collinear starts. The list's distances and energies, per magnetic atom, are from rougher runs with fewer k-points, on the structure relaxed from parallel spins. With the two compared states relaxed and with the full k-points, the best other state lies 2.4 meV per magnetic atom higher. Most of the moment lies outside the spheres of the atoms that count as magnetic, so these energies aren't couplings between those atoms' spins. One rougher run, whose opposed spins are slight within the atomic spheres, ended 0.8 meV per magnetic atom above parallel spins, and isn't counted among the other states. The atoms that count as magnetic here are all of the Ca and half of the Ga."]}}